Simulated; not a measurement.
{"formula": "TiFeIrGe", "space_group": "F-43m", "property": "relaxed structure and formation energy", "method": {"name": "r²SCAN", "program": "dft", "known_error": "On magnetic metals in our tests, it missed measured formation enthalpies by 0.08 eV per atom and volumes by 2% on average. Its competing phases and elements may have used any of our builds. Put on one zero, their energies agreed within 0.13 meV per atom in nine of ten, but about one magnetic run in fifty ended in another state."}, "notes": ["A learned potential took the relaxation's first steps, and DFT finished it. No distortion of lower symmetry was looked for, except any that an order of spins or orbitals brings, so the crystal may be unstable against one.", "The values with spin–orbit coupling rest on a further run, with no atom moved and the spins started along c. All the others leave it out.", "The hull is built from a list of measured and predicted phases of these elements, in the same method. Most of those were relaxed by a learned potential and then loosely by DFT, which in a few left the potential's cell as it was.", "In our tests the cohesive energies of 22 transition metals missed by 0.4 eV per atom on average, and a compound carries its elements' errors in proportion.", "The states at the Fermi level are averaged over about 0.1 eV.", "Our list of phases has no other structure of this formula, so none was compared.", "r²SCAN puts the magnetic metals Cr, Fe and Co too low in energy beside many of their compounds, so one that has been made can seem unstable, most of all where that element is among its competing phases. In our tests, the formation energies of CoSb, Co₂P, Zr₂Co, HfCo₂, FeGe, FeSi and Cr₃Si lay about 0.1 to 0.2 eV per atom above measured ones, but those of Pt's alloys with Cr or Fe (CrPt₃, FePt, FePt₃ and Fe₃Pt) lay about as far below.", "r²SCAN can give a metal moments that are too large, or that the real one lacks, and can choose the wrong order."], "caution": "Some of these results are doubtful; see the notes after them.", "values": {"formation_energy_eV_per_atom": -0.509, "energy_above_hull_meV_per_atom": 75, "cohesive_energy_eV_per_atom": 5.6, "band_gap_eV": 0.0, "states_at_fermi_level_per_eV_per_atom": 0.3, "unenhanced_sommerfeld_coefficient_mJ_per_K2_per_mol_of_atoms": 0.7, "density_g_per_cm3": 11.24, "volume_Å3_per_atom": 13.61, "magnetic_order": "antiferromagnetic", "kind_of_order_is_decided_in_this_method": true, "net_moment_μB_per_formula_unit": 0.0, "formation_energy_with_spin_orbit_eV_per_atom": -0.501, "band_gap_with_spin_orbit_eV": 0.0, "states_at_fermi_level_with_spin_orbit_per_eV_per_atom": 0.31, "dimensions_of_bonding": 3, "is_polar": false, "nearest_neighbours_Å": {"Fe–Ge": 2.61, "Ti–Fe": 2.61, "Ti–Ir": 2.61}, "neighbours": {"Ti": "4 Ir at 2.61 Å, 4 Fe at 2.61 Å and 6 Ge at 3.01 Å", "Fe": "4 Ti at 2.61 Å, 4 Ge at 2.61 Å and 6 Ir at 3.01 Å", "Ir": "4 Ti at 2.61 Å, 4 Ge at 2.61 Å and 6 Fe at 3.01 Å", "Ge": "4 Fe at 2.61 Å, 4 Ir at 2.61 Å and 6 Ti at 3.01 Å"}, "lowest_mixture_of_other_formulas": [{"formula": "TiIrGe", "space_group": "Pnma", "share_of_atoms": 0.667, "formation_energy_eV_per_atom": -0.776, "structure_is_from": "the Materials Project"}, {"formula": "Fe9Ge", "space_group": "C2/m", "share_of_atoms": 0.278, "formation_energy_eV_per_atom": -0.05, "structure_is_by_analogy": true}, {"formula": "TiIr", "space_group": "Cmmm", "share_of_atoms": 0.056, "formation_energy_eV_per_atom": -0.957, "structure_is_from": "OQMD"}], "energy_above_that_mixture_meV_per_atom": 75}, "structure": {"cell": {"a": 6.017}, "sites": [["Ti", "4a", 0, 0, 0], ["Fe", "4c", 0.25, 0.25, 0.25], ["Ir", "4d", 0.75, 0.75, 0.75], ["Ge", "4b", 0.5, 0.5, 0.5]], "relaxed_in": "r²SCAN", "before_relaxation": {"source": "a calculated one from the Open Quantum Materials Database", "space_group": "F-43m", "cell": {"a": 6.023}, "sites": [["Ti", "4a", 0, 0, 0], ["Fe", "4c", 0.25, 0.25, 0.25], ["Ir", "4d", 0.75, 0.75, 0.75], ["Ge", "4b", 0.5, 0.5, 0.5]]}}, "notes_on_the_results": {"notes": ["The formation energy is relative to ω-Ti (lower in r²SCAN than its usual form), ferromagnetic bcc Fe, fcc Ir and diamond Ge.", "In its magnetic order, a distortion strains the crystal by up to 1.1%, which is averaged out in the structure that is given.", "Its electrons could fill whole bands, but these overlap the next by at least 0.81 eV."]}, "run_times": {"relaxation_and_ground_state": ["The learned potential PET-OMat, first guess at the structure, which DFT may not use (4 atoms): 8 s on 4 vCPUs (AMD EPYC).", "r²SCAN single point, 11 runs: from 3 s (4 atoms, 9×9×9 k-mesh, light settings) to 38 s (8 atoms, 810 k-points, spin-polarised) on 4 vCPUs (Intel Xeon), summing to 2.6 min.", "r²SCAN single point (16 atoms, 256 k-points, spin-polarised, light settings): 16 s on 16 vCPUs (Intel Xeon).", "r²SCAN relaxation, 3 runs (4 atoms, 9×9×9 k-mesh, spin-polarised): from 9 s (4 steps) to 14 s (6 steps) on 4 vCPUs (Intel Xeon), summing to 33 s.", "r²SCAN relaxation, 5 runs (spin-polarised): from 7 s to 18 s (both of those: 4 atoms, 16×16×16 k-mesh, 4 steps) on 16 vCPUs, summing to 68 s.", "r²SCAN single point, 2 runs (4 atoms, spin-polarised, light settings): 8 s (9×9×9 k-mesh) and 13 s (1,024 k-points) on 4 vCPUs (Intel Xeon).", "r²SCAN single point with band energies (8 atoms, 810 k-points, bands at 193 k-points, spin-polarised): 12 s on 16 vCPUs (AMD EPYC).", "r²SCAN single point with density of states (8 atoms, 245 k-points, 1,960-point k-mesh for the density of states, spin-polarised): 20 s on 16 vCPUs (Intel Xeon).", "r²SCAN+SOC single point with density of states (8 atoms, 245 k-points, 1,960-point k-mesh for the density of states): 39 s on 16 vCPUs (Intel Xeon).", "Together these used 56 vCPU-minutes."]}}